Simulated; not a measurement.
{"formula": "Ba2Al2Ge3", "space_group": "C2/m", "property": "Bader charges", "method": {"name": "r²SCAN, with Bader's analysis of the density", "program": "our DFT code", "known_error": "In our tests on over 100 crystals, our DFT code's and VASP's mean charges of an element differed by 0.01 e in the median, and by about 0.3 e at most, in perchlorates, where our DFT code's match a calculation with all the electrons."}, "notes": ["Sites are numbered by element in the order of the structure's list, and are given only where an element's atoms differ by 0.05 e or more.", "A Bader charge is not an oxidation state: in a salt it's usually smaller, and in an alloy it also counts how the atoms share the space.", "Our own script averages the atoms' charges, and gives any maximum of the density on a bond between two like atoms of a non-metal or metalloid to those atoms.", "Electrons between the atoms, as in an electride, count as an atom's unless the density has a maximum there."], "values": {"mean_charges_e": {"Ba": 1.24, "Al": 1.5, "Ge": -1.83}, "charges_of_unlike_sites_e": {"Al1": 1.56, "Al2": 1.45, "Ge1": -2.18, "Ge2": -2.09, "Ge3": -1.23}, "mean_basin_volumes_Å3": {"Ba": 28.8, "Al": 11.7, "Ge": 37.6}}, "structure": {"cell": {"a": 17.565, "b": 4.32, "c": 12.506, "beta": 125.3}, "sites": [["Ba", "4i", 0.1198, 0, 0.4572], ["Ba", "4i", 0.2341, 0, 0.8387], ["Al", "4i", 0.0777, 0, 0.1339], ["Al", "4i", 0.4677, 0, 0.1954], ["Ge", "4i", 0.0996, 0, 0.9451], ["Ge", "4i", 0.3602, 0, 0.7267], ["Ge", "4i", 0.4372, 0, 0.3838]], "relaxed_in": "r²SCAN", "starting_structure": "a calculated one from the Alexandria database"}, "ground_state": {"method": "r²SCAN", "program": "our DFT code", "energy_above_hull_meV_per_atom": 43, "magnetic_order": "none"}, "run_times": {"this_property": ["Our DFT code, r²SCAN single point with Bader charges (14 atoms, 240 k-points): 16 s on 16 vCPUs (AMD EPYC)."]}}